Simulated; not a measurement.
{"formula": "BeCN2", "space_group": "Cm", "property": "Raman spectrum", "method": {"name": "harmonic modes at Γ, from force constants by displacements in r²SCAN+rVV10, and Born charges and Raman tensors by perturbation theory in r²SCAN, with Placzek's formula for a powder's areas at 532 nm and 300 K, off resonance", "program": "The DFT code, with our own scripts for the modes, their symmetries and their areas", "known_error": "In our tests on 40 insulators, half of 110 measured Raman lines were met within 1.4%, and nine in ten within 7%; the line of largest area was the one that is measured strongest in 8 of 10 crystals (whose spectra we took from memory), and no efficiency was set against a measured one."}, "notes": ["Strongest means of largest area. Widths aren't calculated, and a narrow line may stand taller.", "Only a few kinds of bond are examined in naming a mode's motion, so it may also stretch others.", "Stability away from Γ wasn't calculated.", "The remaining notes are on the crystal's structure and ground state.", "The gap in r²SCAN+rVV10 is typically 20 to 30% too narrow, by our tests."], "caution": "Some of these results are doubtful; see the notes after them.", "structure": {"cell": {"a": 6.622, "b": 2.461, "c": 4.56, "beta": 107.24}, "sites": [["Be", "2a", 0, 0, 0], ["C", "2a", 0.4977, 0, 0.4811], ["N", "2a", 0.0003, 0, 0.6427], ["N", "2a", 0.494, 0, 0.1969]], "relaxed_in": "r²SCAN+rVV10", "starting_structure": "a calculated one from the Alexandria database"}, "values": {"lines_allowed_by_symmetry": 9, "strongest_line_cm-1": 948, "strongest_line_percent_of_area": 25, "strongest_line_efficiency_1e-9_per_cm_per_sr": 97, "total_efficiency_1e-9_per_cm_per_sr": 390, "lines": [{"frequency_cm-1": 274, "symmetry": "A′", "area_percent_of_strongest": 75, "kinetic_energy_and_motion": "N 86%"}, {"frequency_cm-1": 414, "symmetry": "A′", "area_percent_of_strongest": 8, "kinetic_energy_and_motion": "Be 72%, N 24%"}, {"frequency_cm-1": 526, "symmetry": "A″", "area_percent_of_strongest": 22, "kinetic_energy_and_motion": "N 59%, Be 24%, C 17%"}, {"frequency_cm-1": 797, "symmetry": "A′", "area_percent_of_strongest": 6, "kinetic_energy_and_motion": "C 67%, N 33%"}, {"frequency_cm-1": 948, "symmetry": "A″", "area_percent_of_strongest": 100, "kinetic_energy_and_motion": "C 57%, N 41%; stretches C–N"}, {"frequency_cm-1": 1102, "symmetry": "A′", "area_percent_of_strongest": 63, "kinetic_energy_and_motion": "Be 72%, N 26%"}, {"frequency_cm-1": 1180, "symmetry": "A′", "area_percent_of_strongest": 17, "kinetic_energy_and_motion": "N 81%"}, {"frequency_cm-1": 1238, "symmetry": "A″", "area_percent_of_strongest": 16, "kinetic_energy_and_motion": "Be 56%, N 42%"}, {"frequency_cm-1": 1620, "symmetry": "A′", "area_percent_of_strongest": 95, "kinetic_energy_and_motion": "C 64%, N 36%; stretches C–N"}], "optical_modes_by_where_symmetry_allows_them": {"Raman and infrared": "6A′ + 3A″"}, "mean_electronic_permittivity": 4.09}, "ground_state": {"method": "r²SCAN+rVV10", "program": "dft", "energy_above_hull_meV_per_atom": 117, "magnetic_order": "none"}, "notes_on_the_results": {"notes": ["The line at 1620 cm⁻¹ is 95% as strong as the strongest, so a small error could make them change places.", "In the vibration at 948 cm⁻¹, with the largest move of an atom taken as 0.1 Å, the first-order changes of length include −0.15 to +0.15 Å for C–N (1.29 to 1.43 Å long, and changing most at 1.43) and −0.02 to +0.02 Å for Be–N (1.53 to 1.63 Å long, and changing most at 1.53).", "For the three strongest lines, the sites with at least 15% of the kinetic energy are: C (57%) and N1 (41%) in the A″ line at 948 cm⁻¹; C (64%) and N2 (34%) in the A′ line at 1620 cm⁻¹; N1 (48%) and N2 (38%) in the A′ line at 274 cm⁻¹. An element's sites are numbered in the structure's order.", "With a least direct gap of only 3.01 eV in r²SCAN+rVV10, the Raman strengths are rough, and in our test a gap of 1.2 eV gave ZnO the wrong strongest line. They grow fast as a gap narrows, so any error in the gap shows in them, and a laser of 2.33 eV that is near the real gap, or above it, gives other strengths, by resonance.", "Polar modes are given at their transverse frequencies, with only the Raman area that is scattered within about 15 cm⁻¹ of those. Their longitudinal and oblique waves scatter at other frequencies, up to 1748 cm⁻¹, and are left out of the lines, the total and the shares.", "The remaining notes are on the crystal's structure and ground state.", "The crystal lies 117 meV per atom above another structure of this formula, one from our own calculations in space group Cmc2_1."]}, "run_times": {"this_property": ["r²SCAN+rVV10 finite-difference Γ-point phonons with their ground state (4 atoms, 240 k-points): 7 s on 16 vCPUs (AMD EPYC).", "r²SCAN DFPT permittivity and Born charges with their ground state (4 atoms, 240 k-points, further k-points of its own for the field's response): 14 s on 4 vCPUs (Intel Xeon).", "r²SCAN DFPT Raman tensors and χ⁽²⁾ with their ground state (4 atoms, 196 k-points, 1,008-point k-mesh for the density and further k-points of its own for the field's response): 21 s on 16 vCPUs (Intel Xeon).", "Together these used 8.4 vCPU-minutes."]}}